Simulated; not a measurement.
{"material": "amorphous Si₅₁H₄₉ at 1.760 g/cm³", "nominal_atomic_percent": {"H": 49.0, "Si": 51.0}, "how_its_cells_were_made": "Learned potentials (NEPs) cooled 6 melts of about 151 atoms (starting temperature 2200 to 2300 K) at 4.8 to 330 K/ps, at the stated density. Of several coolings of each, the amorphous one of lowest energy was annealed by the learned potential PET-MAD. The amorphous ones were 6 from NEP89. VASP, in r²SCAN+rVV10 without spin, then relaxed each glass's atoms at 0 K. Springs hindered gas molecules from forming while it was hot. The density is an input. So fast a quench leaves far more dangling bonds than a real film has, and the composition may really crystallise or unmix.", "cell": "Number 4 of 6. One cell's values scatter about the glass's.", "atoms_in_the_cell": {"H": 74, "Si": 77}, "structure": {"method": "A learned potential's quench, last relaxed in r²SCAN+rVV10 by our DFT code.", "cubic_cell_side_angstrom": 12.828, "positions_angstrom": {"H": [[12.04, 4.67, 1.62], [10.35, 2.92, 12.18], [5.65, 4.02, 9.53], [9.1, 1.77, 8.12], [6.33, 8.62, 6.93], [3.49, 11.1, 10.49], [0.26, 2.05, 6.8], [3.24, 7.92, 1.73], [1.84, 8.49, 7.42], [5.05, 8.9, 4.7], [5.11, 6.73, 6.13], [12.46, 1.57, 8.72], [0.55, 5.98, 12.43], [10.82, 1.15, 10.93], [12.45, 10.9, 6.76], [10.75, 12.6, 1.05], [9.49, 8.73, 2.7], [3.12, 7.45, 4.62], [8.01, 9.82, 4.53], [2.97, 9.76, 4.02], [10.51, 10.39, 1.27], [11.27, 10.82, 11.67], [7.28, 4.07, 11.16], [1.16, 9.51, 11.9], [7.46, 11.02, 11.72], [12.45, 0.85, 0.05], [10.33, 7.5, 4.72], [6.15, 10.08, 2.85], [12.13, 0.45, 6.18], [6.88, 1.23, 1.49], [11.01, 11.73, 3.13], [12.67, 4.13, 3.57], [8.51, 1.72, 10.93], [5.2, 6.04, 4.06], [4.91, 11.51, 4.19], [0.65, 6.86, 6.27], [11.8, 8.01, 12.13], [7.15, 0.6, 9.32], [0.9, 6.01, 2.96], [10.95, 2.25, 1.38], [10.27, 10.16, 7.12], [7.98, 2.89, 0.31], [0.01, 5.52, 10.2], [10.95, 10.23, 5.01], [2.34, 8.98, 9.91], [1.69, 1.55, 3.18], [2.6, 0.38, 11.31], [5.45, 10.31, 6.95], [0.05, 1.78, 11.05], [9.45, 0.65, 3.14], [3.03, 6.9, 8.63], [12.4, 1.71, 4.23], [12.6, 11.93, 10.01], [7.68, 2.96, 9.14], [1.98, 5.22, 5.28], [8.17, 9.44, 0.8], [12.72, 8.99, 8.1], [0.33, 10.65, 1.07], [11.74, 9.44, 3.12], [7.13, 7.4, 4.97], [7.03, 4.2, 5.6], [5.1, 7.52, 12.22], [5.53, 8.52, 1.17], [0.38, 7.6, 1.2], [1.35, 8.95, 2.43], [1.09, 4.73, 7.36], [4.03, 9.02, 8.12], [9.66, 8.1, 12.33], [4.71, 4.63, 7.39], [0.14, 8.97, 5.4], [7.15, 11.77, 3.37], [8.74, 8.54, 6.27], [0.87, 3.76, 12.18], [8.54, 11.71, 0.94]], "Si": [[3.1, 4.85, 10.88], [9.4, 0.01, 0.51], [4.16, 12.62, 8.43], [5.84, 0.57, 0.29], [9.47, 11.81, 9.43], [5.36, 5.52, 1.02], [10.96, 5.43, 0.96], [6.57, 1.99, 9.26], [6.23, 11.22, 12.52], [5.5, 9.96, 1.54], [10.21, 2.97, 5.22], [5.44, 2.03, 11.35], [4.36, 0.07, 4.13], [2.96, 9.44, 7.16], [8.21, 8.31, 12.66], [3.43, 10.94, 1.04], [1.57, 1.87, 6.15], [10.75, 9.16, 2.05], [0.33, 0.93, 3.21], [12.19, 8.82, 9.48], [4.11, 6.54, 9.58], [6.48, 7.3, 6.3], [10.72, 0.73, 5.84], [8.36, 1.92, 1.37], [10.35, 7.53, 8.89], [2.23, 11.64, 7.56], [2.4, 12.62, 5.45], [11.03, 5.54, 7.92], [5.05, 1.72, 7.46], [4.01, 0.34, 1.73], [7.58, 6.22, 0.69], [0.09, 5.52, 6.59], [7.36, 12.55, 6.33], [3.54, 1.06, 10.35], [0.87, 11.65, 3.97], [1.85, 5.16, 2.18], [4.95, 8.28, 10.95], [5.31, 4.81, 3.23], [7.22, 8.57, 10.54], [2.47, 3.81, 5.32], [4.16, 10.45, 11.64], [10.02, 6.06, 4.51], [10.41, 4.36, 11.79], [11.8, 7.59, 0.73], [12.38, 10.34, 5.39], [1.84, 6.49, 11.91], [12.35, 1.75, 1.22], [0.14, 2.5, 9.76], [3.33, 3.7, 3.21], [3.24, 6.63, 0.98], [3.6, 8.82, 4.99], [7.59, 5.81, 7.72], [3.17, 2.47, 1.21], [8.34, 6.7, 9.76], [9.45, 0.58, 11.09], [3.19, 3.02, 7.36], [1.07, 3.42, 0.79], [6.05, 11.33, 7.86], [5.58, 5.1, 8.51], [11.78, 4.5, 9.89], [8.02, 11.3, 4.48], [10.0, 12.38, 3.98], [7.81, 10.22, 8.99], [9.33, 4.82, 6.47], [4.47, 3.8, 12.5], [9.25, 0.4, 7.56], [8.25, 5.14, 11.51], [1.26, 8.49, 10.81], [11.86, 4.57, 4.73], [8.77, 3.22, 3.29], [9.29, 9.12, 7.53], [2.41, 3.02, 9.54], [9.11, 5.39, 2.4], [1.4, 10.39, 2.07], [6.74, 3.37, 4.39], [5.96, 1.35, 5.34], [11.51, 10.93, 10.19]]}}, "density": {"method": "It's an input.", "g_per_cm3": 1.76}, "pressure": {"method": "The static pressure at that density, in r²SCAN+rVV10 by our DFT code.", "known_error": "It was within 1.5 GPa of VASP's in 19 films. It depends on the quench, and isn't a prediction of a deposited film's stress.", "gpa": 2.2}, "thermal_conductivity": {"method": "Calculated by the harmonic theory of Allen and Feldman, in r²SCAN+rVV10 without spin, by our plane-wave PAW DFT code. That relaxed the cell's atoms again at its volume, to 0.003 eV/Å, and found its force constants by perturbation theory, at 500 eV and the k-point (¼, ¼, ¼). They were interpolated to 4×4×4 wavevectors, with the long-ranged forces of the Born charges. A mode's diffusivity sums its couplings to the others by the heat flux, and we gave that sum's delta function a Gaussian's standard deviation of 1.1 meV, which is four spacings of the lower half of the modes. The modes have Bose–Einstein statistics, and the structure is frozen at every temperature. Anharmonicity, the long free paths of sound waves, any electrons' heat and a film's interfaces are left out.", "known_error": "It failed its check, and can read far too low. For 17 films of silicon nitride, silicon and carbon at room temperature, it gave a median 0.7 of the measured value, and 0.4 to 1.0 for eight in ten. It told them apart no better than one constant does. Hydrogenated silicon came out at a third of the measured value, and a bulk diamond-like carbon at under a tenth. Three carbon films read 0.8 to 1.5 at room temperature, and 0.4 to 0.9 at 100 K.", "at_300_k_w_per_m_k": 0.426, "along_x_y_and_z_at_300_k_w_per_m_k": [0.397, 0.408, 0.474], "by_temperature_w_per_m_k": {"100 K": 0.271, "150 K": 0.335, "200 K": 0.377, "250 K": 0.406, "300 K": 0.426, "400 K": 0.452, "500 K": 0.466, "600 K": 0.474}}, "dielectric_response": {"method": "Perturbation theory in r²SCAN+rVV10 by our DFT code, on a shifted 2×2×2 mesh, with the ions' part from the harmonic modes at Γ. One soft mode can dominate that part in a cell.", "known_error": "These weren't checked against measurements, and defect levels in a quenched cell's gap can inflate them. In 16 cells the electronic constant was a median 7% above that of a method in VASP, and the static one 11%.", "electronic_dielectric_constant": 7.61, "static_dielectric_constant": 9.04, "mean_born_charges_e": {"H": -0.53, "Si": 0.51}}, "run_times": ["r²SCAN+rVV10 relaxation, perturbation theory with a field and Allen–Feldman sums in our DFT code (151 atoms): 2,129 s on 16 vCPUs (AMD EPYC)."]}